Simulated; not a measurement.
{"formula": "WSe2", "space_group": "P-6m2", "property": "large polarons", "method": {"name": "r²SCAN+rVV10, by Fröhlich's model and Feynman's solution of it, from the band masses, the Born charges and the vibrations at Γ, with the response to a field in r²SCAN", "program": "dft", "known_error": "In our tests on six simple semiconductors and halides, the electrons' coupling lay within 20% of the value that follows from measurements in five (listed by Devreese, arXiv:cond-mat/0004497) and was half of it in CuCl (whose measured phonon we took from memory), and holes, edges of d or f bands and compounds of Pb, Bi or Po weren't tested."}, "notes": ["Spin–orbit coupling is left out. Where an edge is made of the levels of W or Se, other than s levels, it can change that carrier's mass severalfold, and the other values change with the mass.", "Masses are in electron masses, at the polar phonons' energy from each band edge, and α is the Fröhlich coupling. The model leaves out short-range forces, which can trap a carrier whatever its α.", "Here k is in the reciprocal vectors of the cell that is given.", "The remaining notes are on the crystal's structure and ground state.", "The gap in r²SCAN+rVV10 is typically 20 to 30% too narrow, by our tests.", "With spin–orbit coupling a gap in r²SCAN+rVV10 is usually too narrow, so it needn't be nearer the real one than the gap without."], "caution": "Some of these results are doubtful; see the notes after them.", "values": {"electron_frohlich_coupling": 0.015, "electron_polaron_binding_meV": 0.47, "electron_polaron_mass_m_e": 0.58, "hole_frohlich_coupling": 0.021, "hole_polaron_binding_meV": 0.65, "hole_polaron_mass_m_e": 1.1, "mean_longitudinal_polar_phonon_meV": 32}, "structure": {"cell": {"a": 3.297, "c": 7.185}, "sites": [["W", "1a", 0, 0, 0], ["Se", "2h", "1/3", "2/3", 0.2319]], "relaxed_in": "r²SCAN+rVV10", "starting_structure": "a calculated one from the Alexandria database"}, "ground_state": {"method": "r²SCAN+rVV10", "program": "dft", "energy_above_hull_meV_per_atom": 27, "magnetic_order": "none"}, "notes_on_the_results": {"notes": ["ε∞ is 10.23 and ε₀ is 10.3, and 1/ε∞ − 1/ε₀, as a mean over directions, is 0.000950. The longitudinal polar modes that screen most lie at about 31 meV.", "Electrons, at a point near k = (0.18, 0.18, 0): the conductivity mass is 0.58, and α uses ⟨√m⟩² = 0.58. Summed over the polar modes, α is 0.02, and with a mean phonon of 32 meV the length √(ħ/2mω) is 14.4 Å. The polaron is bound by 0.47 meV, and its mass is 0.58.", "Holes, at A: the conductivity mass is 1.1, and α uses ⟨√m⟩² = 1.1. Summed over the polar modes, α is 0.02, and with a mean phonon of 31 meV the length √(ħ/2mω) is 10.4 Å. The polaron is bound by 0.65 meV, and its mass is 1.1. Another valley at H, 0.05 eV further from the gap, is left out.", "In this method a strain lowers the structure's energy, so it is mechanically unstable, and these values are for it undistorted.", "With so narrow a calculated gap, ε∞ and a light band's mass can be far off, and the polarons' values with them.", "The remaining notes are on the crystal's structure and ground state.", "The crystal lies 27 meV per atom above another structure of this formula, a measured one (COD 9012193) in space group P6_3/mmc."]}, "run_times": {"this_property": ["r²SCAN+rVV10 finite-difference Γ-point phonons with their ground state (3 atoms, 256 k-points): 43 s on 4 vCPUs (Intel Xeon).", "r²SCAN DFPT permittivity and Born charges with their ground state (3 atoms, 256 k-points, 605-point k-mesh for the density and further k-points of its own for the field's response): 34 s on 4 vCPUs (AMD EPYC).", "r²SCAN+rVV10 single point with band energies, 7 runs (3 atoms, 196 k-points): from 3 s (bands at 11 k-points) to 8 s (bands at 42 k-points) on 4 vCPUs, summing to 37 s.", "Together these used 7.6 vCPU-minutes."]}}